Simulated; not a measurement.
{"subject": "2H-WSe₂ with Mo on 4.17% of the W sites (6.7×10²⁰ cm⁻³)", "series": ["Dopants on 4.17% of the W sites of 2H-WSe₂ (6.7×10²⁰ cm⁻³)", "Mo on W in 2H-WSe₂"], "host": {"name": "2H-WSe₂", "space_group": "P6_3/mmc", "conventional_vectors_ang": {"a": [3.3, 0.0, 0.0], "b": [-1.65, 2.858, 0.0], "c": [0.0, 0.0, 13.151]}, "about": "Its lattice was relaxed beforehand in our DFT code, with r²SCAN+rVV10. It's the bulk layered crystal, and not a monolayer. Where the cell has several layers, only one holds a dopant.", "conduction_edge_at": "0.54 of the way from Γ to K", "valence_edge_at": "Γ"}, "cell": {"about": "One neutral dopant in a periodic cell with the undoped lattice, so the dopants form an ordered array, all of them substitutional, with no pairs, clusters or compensating defects. It doesn't show whether so much can be dissolved, or how much of it would be active in a real sample. In particular, one neutral dopant can't form a negative DX centre by taking another's electron.", "formula": "W23Se48Mo", "nearest_dopants_apart_ang": 11.4, "vectors_ang": [[-9.9, -5.716, 0.0], [-9.9, 5.716, 0.0], [0.0, 0.0, -13.151]]}, "structure": {"method": "r²SCAN+rVV10 in VASP 6.6.1 (our patched build), on a k-mesh of 3×3×3, through Γ, with our own optimiser. PBEsol first relaxed 6 starts with no symmetry in a cell of 72 atoms: the dopant on its site, with its neighbours moved out or in, with a bond broken in either of two ways, and shaken. r²SCAN+rVV10 then relaxed the lowest few there, each with the symmetry that it nearly had, and the best once more with no symmetry and a bond stretched. A form with less symmetry is taken only if it's lower by about 0.03 eV. In r²SCAN+rVV10, a dopant whose valence differs from the replaced atom's began with a moment, and unless one is given lost it, or was lower without it. A hybrid's own relaxation, which wasn't run, might trap a carrier that this leaves free.", "site": "W site, beside 6 Se", "point_group": "-6m2", "keeps_the_site's_symmetry": true, "dopant's_move_ang": 0.0, "bonds_ang": ["Se 2.533", "Se 2.533", "Se 2.533", "Se 2.533", "Se 2.533", "Se 2.533"], "the_replaced_atom's_bonds_ang": ["Se 2.533", "Se 2.533", "Se 2.533", "Se 2.533", "Se 2.533", "Se 2.533"], "atoms_near_the_dopant_ang": ["Mo 0.000 0.000 0.000", "Se -1.651 -0.953 1.667", "Se -1.651 -0.953 -1.667", "Se 0.000 1.907 1.667", "Se 0.000 1.907 -1.667", "Se 1.651 -0.953 1.667", "Se 1.651 -0.953 -1.667", "W -3.300 -0.005 0.000", "W 1.654 -2.855 0.000", "W -1.654 -2.855 0.000", "W 1.645 2.860 0.000", "W -1.645 2.860 0.000", "W 3.300 -0.005 0.000", "Se 0.000 -3.806 1.667", "Se 0.000 -3.806 -1.667", "Se 3.296 1.903 1.667", "Se 3.296 1.903 -1.667", "Se -3.296 1.903 1.667", "Se -3.296 1.903 -1.667"]}, "lattice_strain": {"method": "r²SCAN+rVV10 in VASP 6.6.1 (our patched build): the doped cell's stress, less the undoped cell's and corrected for the plane waves' cutoff and the forces left on its atoms, over the host's stiffness. This is the strain that would free the cell, to first order, averaged over the dopant's orientations. It includes the free carriers' own effect. The bands below are at the undoped lattice, and the gap's further change is the undoped host's under this strain, in r²SCAN+rVV10.", "known_error": "Against measured lattices, for 17 dopants in Si, Ge, diamond, GaAs, GaSb and two oxides, the median error in the strain over the dopants' density was 0.25 Å³, or 9%, with every sign right, which passed our check. In those oxides, Nb's in SrTiO₃ was 1% too large, and Sn's in In₂O₃ 37% too small. It has no layered host.", "mean_linear_strain_percent": 0.002, "by_axis_percent": {"across c": 0.01, "along c": -0.013}, "linear_strain_over_the_dopants'_density_ang3": 0.04, "gap's_further_change_eV": -0.001}, "bands": {"method": "Each method is a self-consistent run in VASP 6.6.1 (our patched build) on the structure above, with a Gaussian smearing of 0.08 eV and no spin–orbit coupling. Our own script unfolds its orbitals by projecting them on the host's Bloch states. A doped cell's band edge is where most of the weight of the host's edge state has gone, so the dopant's own states may lie in the gap beyond it. Where the dopant splits degenerate states, an edge or valley is the mean of those that fold onto one k-point of the cell. Changes are from the same cell with no dopant, and an edge's own shift is against the mean potential at the cores of the host's atoms beyond the dopant's neighbours. A share on an atom is that of the weight within all the atoms' spheres. Carriers count as free where over half of their orbital (or 35%, if that gives a whole number of them) lies on the host's few states nearest the edge, or nearly all on its nearest dozen, and the edge itself holds some. Two filled orbitals that share one such state evenly count as one. The plane waves reach 330 eV, with the PAW files Mo_sv, Se_GW and W_sv. The array folds host states near the conduction edge onto each other, and the dopant's self-consistent potential mixes them. The scattering potential is the root-mean-square matrix element between those that first become nearly level, about 0.01 eV from the edge and 0.64 Å⁻¹ apart, times the cell's volume. Where a second band is nearly level at the same wavevector, the mean includes the element with it too, which may be zero by symmetry. In the Born approximation the rate of scattering between them goes as its square. It isn't a mobility, and says nothing of scattering between other states. It's left out where the dopant mixes them strongly with further levels.", "known_error": "For 11 isovalent dopants in tetrahedral hosts and In₂O₃, HSE06's change of gap, with the lattice free, always had the measured sign, and a median error of 0.02 eV, or 18% (15 to 34% in the meta-GGAs). It missed our check on the differences between one host's dopants. In our tests on F in ZnO and Al in Si, a cutoff of 620 eV with finer grids moved the meta-GGAs' change of gap, Fermi level and mass by at most 1%. For Al in 54 atoms of Si, a finer k-mesh moved HSE06's by 3%, 1% and under 1%. The array's shape matters. For 147 dopants in two shapes of cell, scaled to one concentration, r²SCAN's change of gap differed by a median of 0.012 eV (28% of it), and for one in ten by over 0.04 eV, or more than its own size.", "HSE06, a screened hybrid": {"k_mesh": "2×2×2, shifted off Γ", "spin": "It was run without spin.", "outcome": "It gives no free carriers.", "undoped_gap_eV": 1.497, "gap_change_eV": -0.004, "conduction_edge": {"shift_eV": -0.009, "weight_kept_percent": 99, "on_the_dopant_percent": 7.4}, "valence_edge": {"shift_eV": -0.006, "weight_kept_percent": 100, "on_the_dopant_percent": 4.0}, "gap_between_the_cell's_filled_and_empty_bands_at_the_k_points_run_eV": 1.489, "next_valleys": [{"band": "conduction", "at": "0.25 of the way from K to H", "from_the_edge_when_undoped_eV": 0.256, "change_eV": 0.002}, {"band": "valence", "at": "K", "from_the_edge_when_undoped_eV": 0.19, "change_eV": 0.0}], "conduction_band_at_the_level_that_one_electron_for_each_dopant_would_reach": {"slope_over_the_undoped_band's": 0.98, "with_only_the_seven_nearest_put_down_to_the_array": 0.98, "with_the_array's_own_slowing": 0.97, "weight_kept_percent": 98, "on_the_dopant_percent": 7.3, "mostly_in_its_shell": "d", "on_the_replaced_atom_when_undoped_percent": 3.2}, "scattering_potential_for_electrons_eV_ang3": 9.0}, "r²SCAN, a meta-GGA": {"k_mesh": "5×5×5, through Γ", "spin": "It was run without spin.", "outcome": "It gives no free carriers.", "undoped_gap_eV": 1.136, "gap_change_eV": -0.006, "conduction_edge": {"shift_eV": -0.01, "weight_kept_percent": 99, "on_the_dopant_percent": 7.7}, "valence_edge": {"shift_eV": -0.004, "weight_kept_percent": 100, "on_the_dopant_percent": 4.1}, "gap_between_the_cell's_filled_and_empty_bands_at_the_k_points_run_eV": 1.125, "next_valleys": [{"band": "conduction", "at": "0.25 of the way from K to H", "from_the_edge_when_undoped_eV": 0.255, "change_eV": 0.002}, {"band": "valence", "at": "K", "from_the_edge_when_undoped_eV": 0.225, "change_eV": 0.002}], "conduction_band_at_the_level_that_one_electron_for_each_dopant_would_reach": {"slope_over_the_undoped_band's": 0.97, "with_only_the_seven_nearest_put_down_to_the_array": 0.97, "with_the_array's_own_slowing": 0.97, "weight_kept_percent": 97, "on_the_dopant_percent": 8.0, "mostly_in_its_shell": "d", "on_the_replaced_atom_when_undoped_percent": 3.2}, "scattering_potential_for_electrons_eV_ang3": 9.0}, "TASK, a meta-GGA made for band gaps": {"k_mesh": "5×5×5, through Γ", "spin": "It was run without spin.", "outcome": "It gives no free carriers.", "undoped_gap_eV": 1.395, "gap_change_eV": -0.009, "conduction_edge": {"shift_eV": -0.013, "weight_kept_percent": 98, "on_the_dopant_percent": 11.0}, "valence_edge": {"shift_eV": -0.004, "weight_kept_percent": 100, "on_the_dopant_percent": 4.1}, "gap_between_the_cell's_filled_and_empty_bands_at_the_k_points_run_eV": 1.373, "next_valleys": [{"band": "conduction", "at": "0.25 of the way from K to H", "from_the_edge_when_undoped_eV": 0.096, "change_eV": 0.014}, {"band": "valence", "at": "K", "from_the_edge_when_undoped_eV": 0.222, "change_eV": 0.002}], "conduction_band_at_the_level_that_one_electron_for_each_dopant_would_reach": {"slope_over_the_undoped_band's": 0.96, "with_only_the_seven_nearest_put_down_to_the_array": 0.96, "with_the_array's_own_slowing": 0.96, "weight_kept_percent": 94, "on_the_dopant_percent": 10.0, "mostly_in_its_shell": "d", "on_the_replaced_atom_when_undoped_percent": 3.2}}, "LAK, a meta-GGA made for gaps and bonding": {"k_mesh": "5×5×5, through Γ", "spin": "It was run without spin.", "outcome": "It gives no free carriers.", "undoped_gap_eV": 1.201, "gap_change_eV": -0.006, "conduction_edge": {"shift_eV": -0.012, "weight_kept_percent": 99, "on_the_dopant_percent": 8.4}, "valence_edge": {"shift_eV": -0.006, "weight_kept_percent": 100, "on_the_dopant_percent": 4.2}, "gap_between_the_cell's_filled_and_empty_bands_at_the_k_points_run_eV": 1.189, "next_valleys": [{"band": "conduction", "at": "0.25 of the way from K to H", "from_the_edge_when_undoped_eV": 0.262, "change_eV": 0.003}, {"band": "valence", "at": "K", "from_the_edge_when_undoped_eV": 0.222, "change_eV": 0.001}], "conduction_band_at_the_level_that_one_electron_for_each_dopant_would_reach": {"slope_over_the_undoped_band's": 0.97, "with_only_the_seven_nearest_put_down_to_the_array": 0.97, "with_the_array's_own_slowing": 0.96, "weight_kept_percent": 96, "on_the_dopant_percent": 8.8, "mostly_in_its_shell": "d", "on_the_replaced_atom_when_undoped_percent": 3.2}, "scattering_potential_for_electrons_eV_ang3": 11.0}, "agreement": "The methods agree on the number of free carriers. At the undoped lattice the gap changes by no more than 0.01 eV in HSE06, r²SCAN, TASK and LAK."}, "run_times": ["PBEsol relaxation of a doped cell in VASP, 6 runs (72 atoms): 480 to 1,058 s each on 8 vCPUs (AMD EPYC).", "r²SCAN+rVV10 relaxation of a doped cell in VASP, 2 runs (72 atoms): 997 to 1,168 s each on 32 vCPUs (AMD EPYC, Intel Xeon).", "r²SCAN+rVV10 stress of the doped cell in VASP (72 atoms): 1,220 s on 32 vCPUs (AMD EPYC).", "r²SCAN+rVV10 stress of the undoped cell in VASP (72 atoms): 1,386 s on 32 vCPUs (AMD EPYC).", "r²SCAN bands of the doped cell in VASP (72 atoms): 950 s on 32 vCPUs (AMD EPYC).", "r²SCAN bands of the undoped cell in VASP (72 atoms): 842 s on 32 vCPUs (AMD EPYC).", "TASK bands of the doped cell in VASP (72 atoms): 1,167 s on 32 vCPUs (AMD EPYC).", "TASK bands of the undoped cell in VASP (72 atoms): 864 s on 32 vCPUs (AMD EPYC).", "LAK bands of the doped cell in VASP (72 atoms): 1,327 s on 32 vCPUs (AMD EPYC).", "LAK bands of the undoped cell in VASP (72 atoms): 1,187 s on 32 vCPUs (AMD EPYC).", "HSE06 bands of the doped cell in VASP (72 atoms): 4,719 s on 32 vCPUs (AMD EPYC).", "HSE06 bands of the undoped cell in VASP (72 atoms): 7,902 s on 32 vCPUs (AMD EPYC)."]}